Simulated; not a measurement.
{"formula": "GaRhO3", "space_group": "Cmc2_1", "property": "Bader charges", "method": {"name": "r²SCAN+rVV10, with Bader's analysis of the density", "program": "our DFT code", "known_error": "In our tests on over 100 crystals, our DFT code's and VASP's mean charges of an element differed by 0.01 e in the median, and by about 0.3 e at most, in perchlorates, where our DFT code's match a calculation with all the electrons."}, "notes": ["Sites are numbered by element in the order of the structure's list, and are given only where an element's atoms differ by 0.05 e or more.", "A Bader charge is not an oxidation state: in a salt it's usually smaller, and in an alloy it also counts how the atoms share the space.", "Our own script averages the atoms' charges, and gives any maximum of the density on a bond between two like atoms of a non-metal or metalloid to those atoms.", "The remaining notes are on the crystal's structure and ground state.", "In our tests on compounds of Rh, Ir, Pd, Pt or Au with oxygen or a halogen, the gap in r²SCAN+rVV10 was typically 30 to 50% narrower than HSE06's, which may itself be too wide."], "values": {"mean_charges_e": {"Ga": 1.92, "Rh": 1.38, "O": -1.1}, "charges_of_unlike_sites_e": {"O1": -1.09, "O2": -1.04, "O3": -1.17}, "mean_basin_volumes_Å3": {"Ga": 8.5, "Rh": 12.0, "O": 11.0}}, "structure": {"cell": {"a": 3.181, "b": 13.672, "c": 4.912}, "sites": [["Ga", "4a", 0, 0.0873, 0], ["Rh", "4a", 0, 0.329, 0.0544], ["O", "4a", 0, 0.1065, 0.3645], ["O", "4a", 0, 0.2139, 0.7937], ["O", "4a", 0, 0.4407, 0.3268]], "relaxed_in": "r²SCAN+rVV10", "starting_structure": "a calculated one from the Alexandria database"}, "ground_state": {"method": "r²SCAN+rVV10", "program": "our DFT code", "energy_above_hull_meV_per_atom": 97, "magnetic_order": "none"}, "notes_on_the_results": {"notes": ["The remaining notes are on the crystal's structure and ground state.", "The crystal lies 97 meV per atom above another structure of this formula, one from our own calculations in space group P6_3/mmc."]}, "run_times": {"this_property": ["Our DFT code, r²SCAN+rVV10 single point with Bader charges (10 atoms, 360 k-points): 32 s on 4 vCPUs (AMD EPYC)."]}}